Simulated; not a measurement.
{"formula": "BaAgGa6", "space_group": "P4/mmm", "property": "relaxed structure and formation energy", "method": {"name": "r²SCAN", "program": "dft", "known_error": "On alloys and other crystals with few anions or none in our tests, it missed measured formation enthalpies by 0.05 eV per atom and volumes by 1.5% on average. Its competing phases and elements may have used any of our builds. Put on one zero, their energies agreed within 0.13 meV per atom in nine of ten, but about one magnetic run in fifty ended in another state."}, "notes": ["A learned potential took the relaxation's first steps, and DFT finished it. No distortion of lower symmetry was looked for, except any that an order of spins or orbitals brings, so the crystal may be unstable against one.", "The hull is built from a list of measured and predicted phases of these elements, in the same method. Most of those were relaxed by a learned potential and then loosely by DFT, which in a few left the potential's cell as it was.", "In our tests the cohesive energies of 22 transition metals missed by 0.4 eV per atom on average, and a compound carries its elements' errors in proportion.", "The states at the Fermi level are averaged over about 0.1 eV.", "A label such as Ga1 counts that element's sites, in the structure's order.", "The formation energy is relative to bcc Ba, fcc Ag and α-Ga.", "Our list of phases has no other structure of this formula, so none was compared."], "structure": {"cell": {"a": 4.604, "c": 7.942}, "sites": [["Ba", "1a", 0, 0, 0], ["Ag", "1b", 0, 0, 0.5], ["Ga", "2h", 0.5, 0.5, 0.1626], ["Ga", "4i", 0, 0.5, 0.33]], "relaxed_in": "r²SCAN", "before_relaxation": {"source": "a calculated one from the Open Quantum Materials Database", "space_group": "P4/mmm", "cell": {"a": 4.654, "c": 8.047}, "sites": [["Ba", "1a", 0, 0, 0], ["Ag", "1b", 0, 0, 0.5], ["Ga", "2h", 0.5, 0.5, 0.161], ["Ga", "4i", 0, 0.5, 0.3289]]}}, "values": {"formation_energy_eV_per_atom": -0.32, "energy_above_hull_meV_per_atom": 1, "cohesive_energy_eV_per_atom": 3.06, "band_gap_eV": 0.0, "states_at_fermi_level_per_eV_per_atom": 0.28, "unenhanced_sommerfeld_coefficient_mJ_per_K2_per_mol_of_atoms": 0.66, "density_g_per_cm3": 6.54, "volume_Å3_per_atom": 21.05, "magnetic_order": "none", "dimensions_of_bonding": 3, "is_polar": false, "nearest_neighbours_Å": {"Ga–Ga": 2.58, "Ag–Ga": 2.67, "Ba–Ga": 3.49}, "neighbours": {"Ba": "16 Ga (8 at 3.49 and 8 at 3.50 Å)", "Ag": "8 Ga at 2.67 Å [cube]", "Ga1": "5 Ga (1 at 2.58 and 4 at 2.66 Å) and 4 Ba at 3.50 Å", "Ga2": "7 Ga (2 at 2.66, 1 at 2.70 and 4 at 3.26 Å), 2 Ag at 2.67 Å and 2 Ba at 3.49 Å"}, "shortest_distances_of_other_pairs_Å": {"Ba–Ag": 3.97}, "lowest_mixture_of_other_formulas": [{"formula": "BaGa4", "space_group": "I4/mmm", "share_of_atoms": 0.625, "formation_energy_eV_per_atom": -0.509, "structure_is_from": "the Materials Project"}, {"formula": "Ga", "share_of_atoms": 0.208}, {"formula": "Ag3Ga", "space_group": "R3", "share_of_atoms": 0.167, "formation_energy_eV_per_atom": -0.014, "structure_is_by_analogy": true}], "energy_above_that_mixture_meV_per_atom": 1}, "notes_on_the_results": {"notes": ["The relaxed crystal is itself among the listed phases, one from OQMD.", "No moments survive from a start with parallel spins."]}, "run_times": {"relaxation_and_ground_state": ["The learned potential PET-MAD, first guess at the structure, which DFT may not use (8 atoms): 15 s on 4 vCPUs (Intel Xeon).", "r²SCAN single point, 4 runs (8 atoms): from 4 s (192 k-points, light settings) to 17 s (512 k-points) on 4 vCPUs (Intel Xeon 6975P-C), summing to 39 s.", "r²SCAN relaxation (8 atoms, 216 k-points, 5 steps): 30 s on 4 vCPUs (Intel Xeon Platinum 8259CL).", "r²SCAN single point with band energies (8 atoms, 294 k-points, bands at 144 k-points): 10 s on 4 vCPUs (AMD EPYC).", "Together these used 6.3 vCPU-minutes."]}}